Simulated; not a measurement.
{"formula": "ErFe3(BO3)4", "space_group": "R32", "property": "orbital make-up of the electronic states", "method": {"name": "r²SCAN+U (U = 2.5 eV on Fe), with Löwdin's projections of the states", "program": "our DFT code", "known_error": "In our tests on eleven compounds of Cr to Ni, VASP's U, which acts on other orbitals than our DFT code's, gave the d states 1 to 9 points more of the valence edge, in one made the lowest empty state another band's, and moved the d states' centre up by up to 0.4 eV and the anion's p down by up to 0.6 in the five where those were compared, while another choice of orbitals often changes a share by 10 to 60% of itself."}, "notes": ["Our DFT code projects the states on free atoms' orbitals, made orthogonal by Löwdin's method, and our own script averages over energy, so counts and shares are approximate.", "A shell's centre is the mean energy of the middle 80% of its filled states, over all its element's atoms, and its marks are the means around their 10% and 90% points. Its count includes its share of the bonds, so a formally empty shell has one too.", "What a shell has below the lowest energy that is counted, as in the 2s bands of N, O and F, is left out, so its count can be short.", "Energies are from the valence-band top, and states are counted down to −12 eV. A shell may have gaps between its marks, so its centre is a mean and needn't be a level. Weight in a distant band can pull a mark far out, and the centre too.", "The U lowers the filled states of the shell that it acts on and raises the empty ones, so these figures depend on its size.", "The shares of the highest filled and the lowest empty state are means over any states that are degenerate with them. Those within 0.3 eV can differ, since a flatter band nearby can outweigh that state.", "The rest of the states lies in shells that aren't named, such as most elements' outer s, or in no orbital, as between the atoms. Most metals' empty p shells aren't projected on, so their neighbours' counts and shares take in part of that weight.", "The d shell of Er is wide enough to take in part of the neighbours' states, so its weight in the filled states can be too high.", "The remaining notes are on the crystal's structure and ground state.", "Er is calculated as trivalent, with its 4f electrons held in the core, so their moment and levels are left out. Its PAW file is pslibrary's, regenerated with an added f projector that was set by agreement with VASP.", "In our tests on oxides, the gap in r²SCAN with a U missed measured ones by 0.5 eV on average, and was about as often too wide as too narrow.", "r²SCAN+U can choose the wrong magnetic order, or give one to a crystal that really has none."], "structure": {"cell": {"a": 9.535, "c": 7.555}, "sites": [["Er", "3a", 0, 0, 0], ["Fe", "9d", 0.4525, 0, 0], ["B", "3b", 0, 0, 0.5], ["B", "9e", 0.5492, 0, 0.5], ["O", "9e", 0.1439, 0, 0.5], ["O", "9e", 0.4058, 0, 0.5], ["O", "18f", 0.0223, 0.8144, 0.1794]], "relaxed_in": "r²SCAN+U (U = 2.5 eV on Fe)", "starting_structure": "a measured one from the Crystallography Open Database"}, "values": {"filled_shells": {"Er 5d": {"electrons_per_atom": 1.1, "centre_eV": -3.51, "lower_mark_eV": -6.2, "upper_mark_eV": -1.4}, "Fe 3d": {"electrons_per_atom": 5.6, "centre_eV": -5.82, "lower_mark_eV": -7.5, "upper_mark_eV": -1.9}, "B 2p": {"electrons_per_atom": 1.0, "centre_eV": -4.84, "lower_mark_eV": -6.8, "upper_mark_eV": -2.5}, "O 2p": {"electrons_per_atom": 5.0, "centre_eV": -3.19, "lower_mark_eV": -6.7, "upper_mark_eV": -0.8}}, "shares_within_0.3_eV_of_the_valence_band_top_percent": {"O 2p": 85, "Fe 3d": 11, "Er 5d": 1, "the rest": 3}, "shares_within_0.3_eV_of_the_conduction_band_bottom_percent": {"Fe 3d": 92, "O 2p": 6, "B 2p": 1, "the rest": 1}, "shares_of_the_highest_filled_state_percent": {"O 2p": 87, "Fe 3d": 10, "Er 5d": 1, "the rest": 2}, "shares_of_the_lowest_empty_state_percent": {"Fe 3d": 92, "O 2p": 4, "B 2p": 2, "Er 5d": 1, "the rest": 2}}, "ground_state": {"method": "r²SCAN+U", "program": "our DFT code", "energy_above_hull_meV_per_atom": 23, "magnetic_order_without_4f_moments": "antiferromagnetic"}, "run_times": {"this_property": ["Our DFT code, r²SCAN+U single point with density of states (40 atoms, 4×4×4 k-mesh, 8×8×8 k-mesh for the density of states, spin-polarised): 1.8 min on 16 vCPUs (AMD EPYC)."]}}